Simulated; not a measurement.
{"formula": "Y6SnTe2Se3", "space_group": "C2/m", "property": "optical response and colour of a metal", "method": {"name": "r²SCAN+rVV10", "program": "dft", "known_error": "In our tests on 21 metals, its reflectance near 633 nm missed the measured one by 4 percentage points in the median, but by 19 to 28 in copper, TiN and AuAl₂, and in an earlier test by 38 in VN."}, "notes": ["The spectrum is that of independent particles, without local fields or spin–orbit coupling. The free electrons' damping isn't calculated, but taken as 0.1 eV. The transitions between bands are smeared by 0.1 eV, and their lifetimes, which would smooth peaks and dips, are left out.", "A reflectance is a flat surface's at normal incidence, and the colour is that of its mirror reflection in daylight. They and ε are means over polarisations. The film is free-standing and has that mean ε, and the sunlight is AM1.5G. The sphere is far smaller than the wavelength, and a value for a range is a mean over photon energy. The dip is the lowest clear local minimum from 390 to 750 nm, and its place is only rough.", "The lowest plasmon is taken as the first energy at which ε₁ rises through zero with an ε₂ under 2, or under 5 if that zero is sharp. The strongest peak of energy loss can lie far higher. Over 8 eV ε₁ often grazes zero, so the plasmon can be many eV wide, and another zero could have counted. Its energy hasn't been tested against measurement."], "structure": {"cell": {"a": 7.294, "b": 12.608, "c": 7.315, "beta": 109.33}, "sites": [["Y", "4i", 0.2304, 0, 0.7275], ["Y", "8j", 0.2499, 0.3388, 0.7298], ["Sn", "2a", 0, 0, 0], ["Te", "4g", 0, 0.334, 0], ["Se", "2d", 0, 0.5, 0.5], ["Se", "4h", 0, 0.1711, 0.5]], "relaxed_in": "r²SCAN+rVV10", "starting_structure": "a calculated one from the Alexandria database"}, "values": {"unscreened_plasma_energy_of_free_electrons_eV": 3.66, "least_unscreened_plasma_energy_over_polarisations_eV": 3.23, "polarisation_of_plasmon_and_onset": "in the direction in which the crystal conducts best", "lowest_plasmon_eV": 15.7, "interband_onset_eV": null, "reflectance_percent": {"450 nm": 34, "550 nm": 30, "633 nm": 32, "650 nm": 32}, "permittivity_at_633_nm": {"ε1": 2.2, "ε2": 7.2}, "dip_in_reflectance": {"wavelength_nm": 560, "reflectance_percent": 29}, "interband_ε2": {"0.5 eV": 27, "0.75 eV": 20, "1 eV": 19, "1.25 eV": 8.4, "1.5 eV": 6.7, "2 eV": 7.0, "3 eV": 6.9, "5 eV": 7.6}, "colour_CIELAB": {"L*": 62, "a*": 2, "b*": -4, "C*": 5}, "sunlight_absorbed_by_an_opaque_piece_percent": 54, "daylight_through_a_10_nm_film_percent": 50, "width_of_hyperbolic_range_eV": 0.0, "absorption_of_a_small_sphere_in_water_um2_per_um3": {"400 to 700 nm": 21, "700 to 1350 nm": 14}, "mean_interband_ε2_from_800_to_2500_nm": 16}, "ground_state": {"method": "r²SCAN+rVV10", "program": "dft", "energy_above_hull_meV_per_atom": 25, "magnetic_order": "none"}, "notes_on_the_results": {"notes": ["The free electrons' plasma energy is 3.66 eV (3.9 at 4° from a, 3.9 along b and 3.2 nearly perpendicular to the ab plane). The plasmon is given for light polarised in the direction in which the crystal conducts best. That polarisation's ε₁ first rises through zero at 1.67 eV, but with an ε₂ of 6.0 that is too damped to count as a plasmon. The lowest zero that is sharp, or has little loss, is the plasmon at 15.70 eV.", "Up to 8 eV, the mean ε₂ of the transitions between bands has local peaks of 8.3 at 2.6 eV and 8.0 at 6.0 eV. For light polarised in the direction in which the crystal conducts best, the ε₂ of the transitions between bands is already over 1 at 0.3 eV, the lowest energy that is looked at, so no onset is given. A clear window, in which it stays under 1 just above the plasmon, is looked for only where the plasmon lies under 5 eV.", "At 633 nm, depending on the polarisation, the reflectance runs from 30 to 35%, a contrast of 6 points by the unrounded values.", "Between 0.5 and 5 eV, a small sphere of it in water absorbs with its most prominent peak at 1.49 eV, where its cross-section for each volume is 23 μm² per μm³ and ε is −2.2 + 5.9i for the polarisation that absorbs most. By 5 eV that cross-section has risen further, to 37. The sphere's plasmon needs ε₁ near −3.5 and a small ε₂.", "From 0.67 eV to 0.93 eV, ε₁ is negative for one polarisation and positive for another, and that is the widest of several such stretches. But to count as hyperbolic it has to be larger in size than ε₂ in both, and no such range is 0.05 eV wide. Within that stretch it comes nearest at 0.76 eV, where ε is −31 + 23i along b and 17 + 16i perpendicular to the ab plane."]}, "run_times": {"this_property": ["r²SCAN+rVV10 single point with independent-particle optics (12 atoms, 192 k-points, 200 bands, k·p interpolation between the k-points): 77 s on 16 vCPUs (AMD EPYC)."]}}